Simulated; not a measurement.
{"formula": "Cs2KBP2", "space_group": "C2/m", "property": "orbital make-up of the electronic states", "method": {"name": "r²SCAN+rVV10, with Löwdin's projections of the states", "program": "our DFT code", "known_error": "In our tests on 61 crystals, our DFT code and VASP agreed within 0.05 eV on a centre and 1 point on a share nine times in ten, but another choice of orbitals often changes a share by 10 to 60% of itself, and typically moves a centre by 0.1 eV, or by 0.3 for an early metal's d and 0.7 for a metal's p."}, "notes": ["Our DFT code projects the states on free atoms' orbitals, made orthogonal by Löwdin's method, and our own script averages over energy, so counts and shares are approximate.", "A shell's centre is the mean energy of the middle 80% of its filled states, over all its element's atoms, and its marks are the means around their 10% and 90% points. Its count includes its share of the bonds, so a formally empty shell has one too.", "Energies are from the valence-band top, and states are counted down to −17 eV. A shell may have gaps between its marks, so its centre is a mean and needn't be a level. Weight in a distant band can pull a mark far out, and the centre too.", "The shares of the highest filled and the lowest empty state are means over any states that are degenerate with them. Those within 0.3 eV can differ, since a flatter band nearby can outweigh that state.", "The empty d shell of Cs isn't projected on, so the other atoms' shares take in part of that weight.", "These states are calculated without spin–orbit coupling, which would split Cs 5p.", "The remaining notes are on the crystal's structure and ground state.", "The gap in r²SCAN+rVV10 is typically 20 to 30% too narrow, by our tests."], "caution": "Some of these results are doubtful; see the notes after them.", "values": {"filled_shells": {"Cs 5p": {"electrons_per_atom": 6.0, "centre_eV": -8.99, "lower_mark_eV": -9.5, "upper_mark_eV": -8.6}, "K 3p": {"electrons_per_atom": 6.0, "centre_eV": -14.35, "lower_mark_eV": -14.4, "upper_mark_eV": -14.3}, "B 2p": {"electrons_per_atom": 2.5, "centre_eV": null, "lower_mark_eV": null, "upper_mark_eV": -1.6}, "P 3p": {"electrons_per_atom": 4.2, "centre_eV": -1.45, "lower_mark_eV": -4.0, "upper_mark_eV": -0.1}}, "shares_within_0.3_eV_of_the_valence_band_top_percent": {"P 3p": 91, "the rest": 9}, "shares_within_0.3_eV_of_the_conduction_band_bottom_percent": {"B 2p": 24, "P 3p": 8, "the rest": 68}, "shares_of_the_highest_filled_state_percent": {"P 3p": 92, "the rest": 8}, "shares_of_the_lowest_empty_state_percent": {"P 3p": 1, "the rest": 99}}, "structure": {"cell": {"a": 13.274, "b": 5.456, "c": 13.108, "beta": 119.03}, "sites": [["Cs", "4i", 0.3213, 0, 0.4083], ["Cs", "4i", 0.4846, 0, 0.8202], ["K", "4i", 0.2032, 0, 0.8643], ["B", "2a", 0, 0, 0], ["B", "2c", 0, 0, 0.5], ["P", "4i", 0.0288, 0, 0.3812], ["P", "4i", 0.1523, 0, 0.085]], "relaxed_in": "r²SCAN+rVV10", "starting_structure": "a calculated one from the Alexandria database"}, "ground_state": {"method": "r²SCAN+rVV10", "program": "our DFT code", "energy_above_hull_meV_per_atom": 14, "magnetic_order": "none"}, "notes_on_the_results": {"notes": ["Part of B 2p lies far down, among the s bands, which pull its lower mark down to −9.6 eV, and can pull its centre too, which comes out at −3.72 eV, so neither is given as a value.", "The highest energy at which Cs 5p holds most of the states is −8.45 eV, and the next band begins 4.10 eV above that. The highest energy at which K 3p holds most of the states is −14.25 eV, and the next band begins 3.30 eV above that.", "The rest of the states lies in shells that aren't named, such as most elements' outer s, or in no orbital, as between the atoms. At the conduction-band bottom it is so large that the named shells are a poor description. Most metals' empty p shells aren't projected on, so their neighbours' counts and shares take in part of that weight."]}, "run_times": {"this_property": ["Our DFT code, r²SCAN+rVV10 single point with density of states (12 atoms, 5×5×5 k-mesh, 11×11×11 k-mesh for the density of states): 1.7 min on 16 vCPUs (Intel Xeon)."]}}